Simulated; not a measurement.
{"formula": "BiPS4", "space_group": "Ibca", "property": "point defect", "of": {"defect": "interstitial Bi"}, "method": {"name": "HSE06 supercell at one k-point, with the atoms held where r²SCAN+rVV10 left them after a search in PBEsol, and corrected for its size", "program": "VASP 6.6.1, with our DFT code for the band gap and the permittivities, and pydefect 0.10.1 for the correction", "known_error": "This sort of defect wasn't checked systematically, but donors' levels deeper than 0.1 eV were 0.3 eV from measured ones on average, and anion vacancies' 0.5 eV."}, "notes": ["Charges from +3 to +1 were calculated, in a supercell of 48 atoms whose images lie 10.6 Å apart. There, at one mean-value k-point, away from Γ, VASP relaxed twelve defect structures with PBEsol, and then, with r²SCAN+rVV10, the best at each charge that the defect held. A relaxation stops, often at its first step in the second functional, once it is predicted to gain under 4 meV more in the first or 8 meV in the second, and that gain is counted. One that runs out of steps may have up to 50 meV left. The size correction (after Kumagai and Oba) uses a static permittivity taken as 25 to 96 by axis. In our DFT code's perturbation theory with r²SCAN a polar vibration is too near zero in frequency to fix the permittivity, and that vibration is taken as real and very soft.", "Only its likeliest places were calculated, so a lower one may have been missed. Only the nearest neighbours are listed, so longer bonds may be left out.", "The remaining notes are on the crystal's structure and ground state.", "Without spin–orbit coupling, the gap in r²SCAN+rVV10 of a compound of Pb, Bi or Po can be far wider than the real one, as it is in PbTe and Bi₂Te₃.", "With spin–orbit coupling a gap in r²SCAN+rVV10 is usually too narrow, so it needn't be nearer the real one than the gap without."], "caution": "Some of these results are doubtful; see the notes after them.", "values": {"host_band_gap_eV": 2.29, "stable_charges": null, "transition_levels": [{"charges": "+3/+1", "above_valence_band_eV": 1.67, "below_conduction_band_eV": 0.61}, {"charges": "+1/0", "above_valence_band_eV": null, "below_conduction_band_eV": null}]}, "structure": {"cell": {"a": 11.058, "b": 10.6, "c": 19.535}, "sites": [["Bi", "8e", 0, 0.25, 0.1059], ["Bi", "8e", 0, 0.25, 0.3624], ["P", "8c", 0.0366, 0, 0.25], ["P", "8d", 0.25, 0.2814, 0], ["S", "16f", 0.0707, 0.0046, 0.6646], ["S", "16f", 0.0958, 0.1108, 0.4964], ["S", "16f", 0.1409, 0.1584, 0.2578], ["S", "16f", 0.2404, 0.1738, 0.0864]], "relaxed_in": "r²SCAN+rVV10", "starting_structure": "a measured one from the Crystallography Open Database"}, "ground_state": {"method": "r²SCAN+rVV10", "program": "our DFT code", "energy_above_hull_meV_per_atom": 0, "magnetic_order": "none"}, "notes_on_the_results": {"notes": ["From another starting structure this defect rearranged the whole cell, so a lower form exists, its energies are upper limits, and its levels may be wrong.", "VASP then ran HSE06 on four of the defect's structures and on the perfect cell, with the atoms held. Those are the states that were stable in r²SCAN or might become so, and the hybrid hasn't tested any other charge. The valence-band top is the perfect cell's highest level, moved by r²SCAN's step from its k-point to the true top, and the gap of 2.3 eV is HSE06's by our DFT code. These values leave out spin–orbit coupling, which narrows the ground state's gap by 0.38 eV.", "The study in r²SCAN has these doubts. No charge more negative than +1 was calculated. The defect may rearrange again to take more carriers, so which of those are stable isn't known. The hybrid ran only on its structures, so a level beside a charge of 0 isn't settled here either.", "As the Fermi level rises through the gap, the defect's charge seems to go from +3 to +1, then 0. (+3/+1) lies 1.67 eV above the valence-band top and 0.61 eV below the conduction-band bottom. It takes more than one electron at once (negative U), and there the charge +2 lies 0.47 eV higher. (+1/0) isn't settled: at a charge of 0, its electron might trap itself in so polar a crystal, and no distortion that would trap it was calculated. It isn't known whether the defect can turn negative.", "Counting from the valence-band top, the study from r²SCAN+rVV10's energies, in the same gap, has (+3/+1) at 1.66 eV; (+1/0) not settled. Not all of that study's levels are settled.", "At a charge of +3, it has 7 S at 2.76 to 3.25 Å and 2 P at 3.14 to 3.19 Å. At a charge of +1, it has 4 S at 2.70 to 2.79 Å, 1 Bi at 3.10 Å and 2 P at 3.15 to 3.18 Å, and one Bi atom has moved 1.6 Å away from it.", "At a charge of +3 and +1 at least one starting structure didn't settle, or rearranged the whole cell, and is left out. The search stops at a charge of +3, though the defect has more electrons to lose. So a level may be missing where the Fermi level is low.", "The remark that a lower form exists rests on runs at a charge of +6, +5 and +4, beyond the charges that were calculated here. So a further charge may be stable, but that doesn't show a lower form at any of these.", "The remaining notes are on the crystal's structure and ground state.", "An estimate puts this formula's other structure higher. It rests on a stored DFT result in our DFT code's r²SCAN+D4, shifted by a fit to the scale of our DFT code's r²SCAN+rVV10. Only the shift depends on a structure that a learned potential relaxed.", "The ground state's band edges weren't searched for again with spin–orbit coupling, so its gap with that may be too wide."]}, "run_times": {"this_property": ["Our DFT code, r²SCAN single point (48 atoms, 12 k-points): 49 s on 4 vCPUs (AMD EPYC).", "Our DFT code, r²SCAN single point (48 atoms, 32 k-points): 18 s on 16 vCPUs (AMD EPYC).", "Our DFT code, r²SCAN single point with band energies, 4 runs (48 atoms): from 14 s (12 k-points, bands at 4 k-points) to 41 s (12 k-points, bands at 37 k-points) on 16 vCPUs (AMD EPYC), summing to 89 s.", "Our DFT code, HSE06 single point with band energies (48 atoms, 9 k-points, bands at 2 k-points): 4.8 min on 32 vCPUs (AMD EPYC).", "Our DFT code, r²SCAN DFPT Γ-point phonons, permittivity and Born charges with their ground state (48 atoms, 16 k-points, further k-points of its own for the field's response): 6.0 min on 16 vCPUs (AMD EPYC).", "Our DFT code, r²SCAN DFPT Γ-point phonons with their ground state (48 atoms, 72 k-points): 21 min on 16 vCPUs (AMD EPYC).", "pydefect, finite-size charge corrections, 26 runs: 2 to 5 s each on 4 vCPUs (AMD EPYC), summing to 59 s.", "Its runs, timed or not, include those on the perfect crystal, and the semilocal search for the defect's structures."]}}